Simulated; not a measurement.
{"formula": "Ca2CoGe2", "space_group": "C2/m", "property": "orbital make-up of the electronic states", "method": {"name": "r²SCAN, with Löwdin's projections of the states", "program": "our DFT code", "known_error": "In our tests on 61 crystals, our DFT code and VASP agreed within 0.05 eV on a centre and 1 point on a share nine times in ten, but another choice of orbitals often changes a share by 10 to 60% of itself, and typically moves a centre by 0.1 eV, or by 0.3 for an early metal's d and 0.7 for a metal's p."}, "notes": ["Our DFT code projects the states on free atoms' orbitals, made orthogonal by Löwdin's method, and our own script averages over energy, so counts and shares are approximate.", "A shell's centre is the mean energy of the middle 80% of its filled states, over all its element's atoms, and its marks are the means around their 10% and 90% points. Its count includes its share of the bonds, so a formally empty shell has one too.", "Energies are from the Fermi level, and states are counted down to −12 eV, or −17 for Ge 4s and Ge 4p. A shell may have gaps between its marks, so its centre is a mean and needn't be a level. Weight in a distant band can pull a mark far out, and the centre too.", "Densities of states are of both spins, and are converged to about 5%, except beside narrow peaks and in dips. Those at the Fermi level are averaged over about 0.1 eV, so beside a steep edge they take in its tail.", "The rest of the states lies in shells that aren't named, such as most elements' outer s, or in no orbital, as between the atoms. Most metals' empty p shells aren't projected on, so their neighbours' counts and shares take in part of that weight.", "The empty d shell of Ca is projected on for the shares, and not for the counts.", "The d shell of Ca is wide enough to take in part of the neighbours' states, so its weight at the Fermi level can be too high.", "The remaining notes are on the crystal's structure and ground state.", "r²SCAN puts the magnetic metals Cr, Fe and Co too low in energy beside many of their compounds, so one that has been made can seem unstable, most of all where that element is among its competing phases.", "r²SCAN can give a metal moments that are too large, or that the real one lacks, and can choose the wrong order."], "caution": "The crystal's structure or ground state is in some doubt; see the notes after the results.", "structure": {"cell": {"a": 10.848, "b": 4.296, "c": 10.367, "beta": 119.99}, "sites": [["Ca", "4i", 0.002, 0, 0.1713], ["Ca", "4i", 0.1844, 0, 0.6046], ["Co", "4i", 0.2779, 0, 0.1265], ["Ge", "4i", 0.3443, 0, 0.9364], ["Ge", "4i", 0.4966, 0, 0.6268]], "relaxed_in": "r²SCAN", "starting_structure": "a calculated one from the Open Quantum Materials Database"}, "values": {"filled_shells": {"Co 3d": {"electrons_per_atom": 7.9, "centre_eV": -2.12, "lower_mark_eV": -3.5, "upper_mark_eV": -0.6}, "Ge 4s": {"electrons_per_atom": 1.6, "centre_eV": -8.43, "lower_mark_eV": -9.8, "upper_mark_eV": -4.9}, "Ge 4p": {"electrons_per_atom": 3.6, "centre_eV": -2.28, "lower_mark_eV": -4.5, "upper_mark_eV": -0.6}}, "states_at_the_fermi_level_per_eV_per_atom": 0.34, "mean_states_per_eV_per_atom_in_ranges_from_the_fermi_level": {"−1.5 to 0 eV": 0.76, "−0.3 to 0 eV": 0.42, "0 to 0.3 eV": 0.3, "0 to 1.5 eV": 0.52}, "shares_at_the_fermi_level_percent": {"Co 3d": 39, "Ge 4p": 30, "Ca 3d": 22, "Ge 4s": 2, "the rest": 7}, "states_at_the_fermi_level_per_eV_per_atom_of_its_element": {"Ca 3d": 0.19, "Co 3d": 0.67, "Ge 4s": 0.017, "Ge 4p": 0.25}}, "ground_state": {"method": "r²SCAN", "program": "our DFT code", "energy_above_hull_meV_per_atom": 77, "magnetic_order": "antiferromagnetic"}, "notes_on_the_results": {"notes": ["Within 1.5 eV of the Fermi level the density of states, per eV and atom and averaged over about 0.1 eV, is highest (1.06) at −0.80 eV. Within 1.5 eV of the Fermi level it is lowest (0.29) at +0.15 eV.", "The remaining notes are on the crystal's structure and ground state.", "In its magnetic order, a distortion shifts atoms by up to 0.04 Å, which is averaged out in the structure that is given."]}, "run_times": {"this_property": ["Our DFT code, r²SCAN single point with density of states, 2 runs (20 atoms, 140 k-points, 864-point k-mesh for the density of states, spin-polarised): 7.8 to 7.9 min each on 16 vCPUs (AMD EPYC).", "Of these, the runs added for the analysis of the shells (methods run: r²SCAN) used 2.1 vCPU-hours.", "Of these, the runs added for the analysis of the Fermi level (methods run: r²SCAN) used 2.1 vCPU-hours.", "A calculation may also rest on runs that weren't added for it."]}}